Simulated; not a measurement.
{"formula": "Hf3Ge2", "space_group": "P4/mbm", "property": "electric field gradients and quadrupole couplings", "method": {"name": "r²SCAN", "program": "dft", "known_error": "In our tests on 74 crystals, 83 quadrupole couplings of various elements lay typically 10% from the measured ones, and within 25% four times in five, though small ones can be far off."}, "notes": ["The gradients are for atoms at rest. Vzz is the tensor's principal value of largest size. A coupling is the size of eQVzz/h, for the isotope's tabulated quadrupole moment Q (Stone, IAEA, INDC(NDS)-0833, 2021). A site's number counts its element's sites in the structure's order.", "Spin–orbit coupling is left out, which can move the gradients at and beside Hf. In our tests it moved some heavy elements' by next to nothing, and Bi's in Bi₂Se₃ by over half."], "caution": "Some of these results are doubtful; see the notes after them.", "structure": {"cell": {"a": 7.115, "c": 3.703}, "sites": [["Hf", "2a", 0, 0, 0], ["Hf", "4h", 0.1698, 0.6698, 0.5], ["Ge", "4g", 0.3693, 0.8693, 0]], "relaxed_in": "r²SCAN", "starting_structure": "a calculated one from the Materials Project"}, "values": {"sites": {"Hf1": {"Vzz_1e21_V_per_m2": -6.1, "asymmetry": 0.0, "isotope": "177Hf", "quadrupole_coupling_size_MHz": 497, "highest_NQR_line_MHz": 106}, "Hf2": {"Vzz_1e21_V_per_m2": -3.72, "asymmetry": 0.37, "isotope": "177Hf", "quadrupole_coupling_size_MHz": 303, "highest_NQR_line_MHz": 64.0}, "Ge": {"Vzz_1e21_V_per_m2": 7.02, "asymmetry": 0.15, "Vzz_axis": "at right angles to c (towards a neighbouring Ge)", "isotope": "73Ge", "quadrupole_coupling_size_MHz": 33.3, "highest_NQR_line_MHz": 5.53}}}, "ground_state": {"method": "r²SCAN", "program": "dft", "energy_above_hull_meV_per_atom": 0, "magnetic_order": "none"}, "notes_on_the_results": {"notes": ["By Löwdin's projections, Ge's p orbital along the axis of Vzz holds 0.94 electrons, and the two across it 1.10 each on average. These counts move charge from anions to cations, so they compare only between sites with like neighbours, and to about 0.03 electron. So small an imbalance says little about the gradient.", "At Hf1 and Hf2, a coarser mesh of k-points may change the gradient by up to a quarter, or by 0.04 × 10²¹ V/m² where it is small."]}, "run_times": {"this_property": ["r²SCAN single point with electric field gradients (10 atoms, 2,106 k-points): 29 s on 16 vCPUs (Intel Xeon).", "r²SCAN single point with electric field gradients (10 atoms, 980 k-points): 38 s on 4 vCPUs (AMD EPYC).", "r²SCAN single point (10 atoms, 450 k-points): 26 s on 4 vCPUs (AMD EPYC).", "Together these used 12 vCPU-minutes."]}}